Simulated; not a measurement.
{"formula": "Ba6BiSe4", "space_group": "Cmcm", "property": "magnetic moments under pressure", "method": {"name": "r²SCAN+rVV10, from cells of slightly less and more volume with the shape and atoms relaxed, at 0 K", "program": "dft", "known_error": "In our tests of r²SCAN on three strongly magnetic metals, the net moment's fall with pressure was within 12% of the measured one in two of them, but three times too small in YFe₂, and in 29 crystals whose d ln m/d ln V was 1 or more, another meta-GGA found no magnetic order in half, and typically differed by a factor of two in the rest."}, "notes": ["The values leave out spin–orbit coupling.", "The remaining notes are on the crystal's structure and ground state.", "r²SCAN+rVV10 can give a metal moments that are too large, or that the real one lacks, and can choose the wrong order."], "caution": "The crystal's structure or ground state is in some doubt; see the notes after the results.", "structure": {"cell": {"a": 4.77, "b": 15.32, "c": 23.694}, "sites": [["Ba", "4a", 0, 0, 0], ["Ba", "4c", 0, 0.1705, 0.25], ["Ba", "8f", 0, 0.2724, 0.5854], ["Ba", "8f", 0, 0.4559, 0.1643], ["Bi", "4c", 0, 0.8404, 0.25], ["Se", "8f", 0, 0.0926, 0.1227], ["Se", "8f", 0, 0.3621, 0.0412]], "relaxed_in": "r²SCAN+rVV10", "starting_structure": "a calculated one from the Alexandria database"}, "values": {"log_moment_slope_with_log_volume": null, "hydrostatic_bulk_modulus_GPa": 32.4}, "ground_state": {"method": "r²SCAN+rVV10", "program": "dft", "energy_above_hull_meV_per_atom": 32, "magnetic_order": "ferromagnetic", "kind_of_order_is_decided_in_this_method": false}, "notes_on_the_results": {"notes": ["With 2% less and more volume (steps of 0.02 in ln V), and the shape and atoms relaxed, in the same magnetic order, the pressure changes by +0.67 and −0.62 GPa, which is a bulk modulus of 32.4 GPa. Each 1% of volume changes a by 0.27%, b by 0.37% and c by 0.36%.", "The remaining notes are on the crystal's structure and ground state.", "The magnetic order is undecided, since a rougher run with opposed spins, which are slight within the atomic spheres, ended near or below parallel spins and wasn't followed up.", "The ground state's bands, in r²SCAN+rVV10, touch or overlap only slightly, and that functional can close a real gap."]}, "run_times": {"this_property": ["r²SCAN+rVV10 relaxation in a fixed cell, 6 runs (22 atoms, 225 k-points, spin-polarised): from 85 s (1 step) to 3.6 min (4 steps) on 16 vCPUs (AMD EPYC), summing to 15 min."]}}